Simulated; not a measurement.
{"material": "amorphous Si₀.₉Ta₀.₁O₁.₄₉N₀.₃₇ on GaN", "family": "amorphous insulators on GaN and silicon carbide", "design": {"channel": "GaN", "host": "Si", "guest": "Ta", "share": 0.1, "nitrogen": 0.2}, "what": "one periodic stack of amorphous Si₀.₉Ta₀.₁O₁.₄₉N₀.₃₇ and GaN(0001), with two interfaces", "formula": "Ga120Ta4H18N138O70Si39", "method": "Quenched from the melt with the learned potential PET-MAD, and partly relaxed in r²SCAN with the channel's inner planes held. The barriers use this stack's line-up, HSE06 edges for the channel, and dielectric-dependent PBE0 edges for the vibrating glass. The channel is two mirrored halves, whose backs are capped with hydrogen and face each other across a gap.", "check_against_measurements": {"summary": "Barriers for holes were compared with 18 photoemission values from three groups, mostly of simple oxides on GaN. A change of insulator within one group's values was 0.63 eV off, against 1.03 eV for predicting no change, but among the metal oxides alone it was hardly better than predicting no change. Barriers for electrons failed the same check (1.6 eV off, no better than no change), and oxynitrides, the interface's own dipole and the other properties are unchecked.", "properties": {"barrier for holes": {"bar": "missed, with an error in a change of 0.63 eV, where 0.5 was allowed and predicting no change gives 1.03", "least_change_taken_as_resolved": "0.65 eV"}}, "failed": {"barrier for electrons": "an error in a change of 1.63 eV, against a bar of 0.50 and 1.60 for predicting no change"}}, "known_limit": "Against 12 measured cases on GaN and SiC, ten of this method's conduction edges were within about 0.8 eV, as often high as low. MgO's was about 3 eV too low, and that of an oxide of Al and Ti 1.5 eV too high. So a change in the barrier for electrons between insulators was no better than predicting none.", "caveats": ["By our own rule, a cell is partly crystallised if its cations' strongest Bragg peak is over half a perfect crystal's. Glassy ones have 0.15 to 0.4 of it, and some lie between.", "The hybrid's gaps of these glasses can miss those of real films by about 2 eV either way. Silica's is 9.9 eV against a measured 8.9 (Afanas'ev and Stesmans, 2000), and MgO's barriers on GaN are 2.3 eV for holes and 0.1 for electrons, against a measured 1.2 and 2.8 (Supardan and colleagues, 2019)."], "against_photoemission": "This very pair wasn't compared. In the check's SiO₂ on GaN, the barrier for holes is within 0.1 eV of the median of 2 series of measurements (whose values span 1.2 eV). Nitrogen moves the valence edge, and this design may miss by another amount.", "quench_ps": 13.8, "partly_crystallised": false, "strongest_bragg_peak_of_the_cations": 0.227, "barriers_ev": {"electrons": 3.655, "holes": 0.236}, "r2scan_gap_at_one_k_point_ev": 0.147, "largest_force_left_ev_angstrom": 0.139, "structure_from_learned_potential": {"lattice_angstrom": [[9.567, 5.524, 0.0], [-9.567, 5.524, 0.0], [0.0, 0.0, 48.104]], "sites_fractional": [["Ga", 0.0092, 0.5097, 0.5821], ["Ga", 0.1649, 0.8345, 0.5826], ["Ga", 1.0, 0.0006, 0.5833], ["Ga", 0.165, 0.3318, 0.5818], ["Ga", 0.3298, 0.666, 0.5819], ["Ga", 0.3293, 0.1685, 0.5839], ["Ga", 0.4984, 0.5017, 0.5779], ["Ga", 0.6652, 0.8391, 0.5839], ["Ga", 0.4912, 0.9962, 0.5828], ["Ga", 0.6745, 0.3454, 0.5873], ["Ga", 0.8382, 0.6755, 0.5838], ["Ga", 0.8313, 0.1679, 0.5775], ["N", 0.1719, 0.6734, 0.5677], ["N", 0.3305, 0.0049, 0.5699], ["N", 0.1637, 0.1673, 0.5692], ["N", 0.3304, 0.4978, 0.5691], ["N", 0.5013, 0.8349, 0.5687], ["N", 0.504, 0.3359, 0.5715], ["N", 0.6657, 0.6712, 0.5714], ["N", 0.8308, 0.0007, 0.5699], ["N", 0.6634, 0.1708, 0.5727], ["N", 0.8386, 0.5063, 0.571], ["N", 0.9998, 0.8385, 0.5685], ["N", 0.9983, 0.3332, 0.5693], ["Ga", 0.1677, 0.6682, 0.5283], ["Ga", 0.3319, 0.9999, 0.5294], ["Ga", 0.1661, 0.166, 0.529], ["Ga", 0.3321, 0.5001, 0.5282], ["Ga", 0.5003, 0.8334, 0.529], ["Ga", 0.5005, 0.3319, 0.5295], ["Ga", 0.6682, 0.6688, 0.5291], ["Ga", 0.8334, 0.9987, 0.5287], ["Ga", 0.6644, 0.1672, 0.5295], ["Ga", 0.8341, 0.501, 0.5299], ["Ga", 0.0006, 0.8342, 0.5289], ["Ga", 0.001, 0.3344, 0.5283], ["N", 0.0, 0.5, 0.516], ["N", 0.1667, 0.8333, 0.516], ["N", 0.0, 0.0, 0.516], ["N", 0.1667, 0.3333, 0.516], ["N", 0.3333, 0.6667, 0.516], ["N", 0.3333, 0.1667, 0.516], ["N", 0.5, 0.5, 0.516], ["N", 0.6667, 0.8333, 0.516], ["N", 0.5, 0.0, 0.516], ["N", 0.6667, 0.3333, 0.516], ["N", 0.8333, 0.6667, 0.516], ["N", 0.8333, 0.1667, 0.516], ["Ga", 0.0, 0.5, 0.4753], ["Ga", 0.1667, 0.8333, 0.4753], ["Ga", 0.0, 0.0, 0.4753], ["Ga", 0.1667, 0.3333, 0.4753], ["Ga", 0.3333, 0.6667, 0.4753], ["Ga", 0.3333, 0.1667, 0.4753], ["Ga", 0.5, 0.5, 0.4753], ["Ga", 0.6667, 0.8333, 0.4753], ["Ga", 0.5, 0.0, 0.4753], ["Ga", 0.6667, 0.3333, 0.4753], ["Ga", 0.8333, 0.6667, 0.4753], ["Ga", 0.8333, 0.1667, 0.4753], ["N", 0.1667, 0.6667, 0.462], ["N", 0.3333, 1.0, 0.462], ["N", 0.1667, 0.1667, 0.462], ["N", 0.3333, 0.5, 0.462], ["N", 0.5, 0.8333, 0.462], ["N", 0.5, 0.3333, 0.462], ["N", 0.6667, 0.6667, 0.462], ["N", 0.8333, 1.0, 0.462], ["N", 0.6667, 0.1667, 0.462], ["N", 0.8333, 0.5, 0.462], ["N", 0.0, 0.8333, 0.462], ["N", 1.0, 0.3333, 0.462], ["Ga", 0.1667, 0.6667, 0.4213], ["Ga", 0.3333, 1.0, 0.4213], ["Ga", 0.1667, 0.1667, 0.4213], ["Ga", 0.3333, 0.5, 0.4213], ["Ga", 0.5, 0.8333, 0.4213], ["Ga", 0.5, 0.3333, 0.4213], ["Ga", 0.6667, 0.6667, 0.4213], ["Ga", 0.8333, 1.0, 0.4213], ["Ga", 0.6667, 0.1667, 0.4213], ["Ga", 0.8333, 0.5, 0.4213], ["Ga", 0.0, 0.8333, 0.4213], ["Ga", 1.0, 0.3333, 0.4213], ["N", 0.0, 0.5, 0.408], ["N", 0.1667, 0.8333, 0.408], ["N", 0.0, 0.0, 0.408], ["N", 0.1667, 0.3333, 0.408], ["N", 0.3333, 0.6667, 0.408], ["N", 0.3333, 0.1667, 0.408], ["N", 0.5, 0.5, 0.408], ["N", 0.6667, 0.8333, 0.408], ["N", 0.5, 0.0, 0.408], ["N", 0.6667, 0.3333, 0.408], ["N", 0.8333, 0.6667, 0.408], ["N", 0.8333, 0.1667, 0.408], ["Ga", 0.0, 0.5, 0.3673], ["Ga", 0.1667, 0.8333, 0.3673], ["Ga", 0.0, 0.0, 0.3673], ["Ga", 0.1667, 0.3333, 0.3673], ["Ga", 0.3333, 0.6667, 0.3673], ["Ga", 0.3333, 0.1667, 0.3673], ["Ga", 0.5, 0.5, 0.3673], ["Ga", 0.6667, 0.8333, 0.3673], ["Ga", 0.5, 0.0, 0.3673], ["Ga", 0.6667, 0.3333, 0.3673], ["Ga", 0.8333, 0.6667, 0.3673], ["Ga", 0.8333, 0.1667, 0.3673], ["N", 0.1667, 0.6667, 0.354], ["N", 0.3333, 1.0, 0.354], ["N", 0.1667, 0.1667, 0.354], ["N", 0.3333, 0.5, 0.354], ["N", 0.5, 0.8333, 0.354], ["N", 0.5, 0.3333, 0.354], ["N", 0.6667, 0.6667, 0.354], ["N", 0.8333, 1.0, 0.354], ["N", 0.6667, 0.1667, 0.354], ["N", 0.8333, 0.5, 0.354], ["N", 0.0, 0.8333, 0.354], ["N", 1.0, 0.3333, 0.354], ["H", 0.3333, 1.0, 0.3328], ["H", 0.1667, 0.1667, 0.3328], ["H", 0.3333, 0.5, 0.3328], ["H", 0.5, 0.8333, 0.3328], ["H", 0.6667, 0.6667, 0.3328], ["H", 0.6667, 0.1667, 0.3328], ["H", 0.8333, 0.5, 0.3328], ["H", 0.0, 0.8333, 0.3328], ["H", 1.0, 0.3333, 0.3328], ["Ga", 0.9983, 0.4976, 0.9985], ["Ga", 0.1692, 0.8337, 0.0012], ["Ga", 0.0054, 0.015, 0.0034], ["Ga", 0.1684, 0.3479, 0.9951], ["Ga", 0.3223, 0.6524, 0.0], ["Ga", 0.3348, 0.1636, 0.9974], ["Ga", 0.4952, 0.4995, 0.0042], ["Ga", 0.6626, 0.8293, 0.998], ["Ga", 0.4953, 0.9966, 0.0032], ["Ga", 0.6668, 0.3381, 0.0032], ["Ga", 0.8389, 0.6684, 0.0012], ["Ga", 0.832, 0.1711, 0.9982], ["N", 0.1603, 0.6641, 0.0135], ["N", 0.3311, 0.0007, 0.014], ["N", 0.1755, 0.1734, 0.0127], ["N", 0.333, 0.4953, 0.0167], ["N", 0.4944, 0.8243, 0.0133], ["N", 0.4973, 0.3318, 0.0139], ["N", 0.6699, 0.6673, 0.0117], ["N", 0.8303, 0.0011, 0.0118], ["N", 0.6657, 0.1695, 0.0139], ["N", 0.8355, 0.5032, 0.0143], ["N", 0.0003, 0.8405, 0.0123], ["N", 0.9977, 0.3329, 0.0121], ["Ga", 0.1658, 0.6654, 0.0539], ["Ga", 0.3329, 0.001, 0.0544], ["Ga", 0.17, 0.17, 0.0534], ["Ga", 0.332, 0.4987, 0.0554], ["Ga", 0.4985, 0.8305, 0.0538], ["Ga", 0.4985, 0.332, 0.0545], ["Ga", 0.6672, 0.6675, 0.0539], ["Ga", 0.8323, 0.0005, 0.0537], ["Ga", 0.6675, 0.1672, 0.0544], ["Ga", 0.8349, 0.5005, 0.0546], ["Ga", 0.0006, 0.8345, 0.0542], ["Ga", 0.0009, 0.3335, 0.0529], ["N", 0.0, 0.5, 0.0673], ["N", 0.1667, 0.8333, 0.0673], ["N", 0.0, 0.0, 0.0673], ["N", 0.1667, 0.3333, 0.0673], ["N", 0.3333, 0.6667, 0.0673], ["N", 0.3333, 0.1667, 0.0673], ["N", 0.5, 0.5, 0.0673], ["N", 0.6667, 0.8333, 0.0673], ["N", 0.5, 0.0, 0.0673], ["N", 0.6667, 0.3333, 0.0673], ["N", 0.8333, 0.6667, 0.0673], ["N", 0.8333, 0.1667, 0.0673], ["Ga", 0.0, 0.5, 0.108], ["Ga", 0.1667, 0.8333, 0.108], ["Ga", 0.0, 0.0, 0.108], ["Ga", 0.1667, 0.3333, 0.108], ["Ga", 0.3333, 0.6667, 0.108], ["Ga", 0.3333, 0.1667, 0.108], ["Ga", 0.5, 0.5, 0.108], ["Ga", 0.6667, 0.8333, 0.108], ["Ga", 0.5, 0.0, 0.108], ["Ga", 0.6667, 0.3333, 0.108], ["Ga", 0.8333, 0.6667, 0.108], ["Ga", 0.8333, 0.1667, 0.108], ["N", 0.1667, 0.6667, 0.1213], ["N", 0.3333, 1.0, 0.1213], ["N", 0.1667, 0.1667, 0.1213], ["N", 0.3333, 0.5, 0.1213], ["N", 0.5, 0.8333, 0.1213], ["N", 0.5, 0.3333, 0.1213], ["N", 0.6667, 0.6667, 0.1213], ["N", 0.8333, 1.0, 0.1213], ["N", 0.6667, 0.1667, 0.1213], ["N", 0.8333, 0.5, 0.1213], ["N", 0.0, 0.8333, 0.1213], ["N", 1.0, 0.3333, 0.1213], ["Ga", 0.1667, 0.6667, 0.162], ["Ga", 0.3333, 1.0, 0.162], ["Ga", 0.1667, 0.1667, 0.162], ["Ga", 0.3333, 0.5, 0.162], ["Ga", 0.5, 0.8333, 0.162], ["Ga", 0.5, 0.3333, 0.162], ["Ga", 0.6667, 0.6667, 0.162], ["Ga", 0.8333, 1.0, 0.162], ["Ga", 0.6667, 0.1667, 0.162], ["Ga", 0.8333, 0.5, 0.162], ["Ga", 0.0, 0.8333, 0.162], ["Ga", 1.0, 0.3333, 0.162], ["N", 0.0, 0.5, 0.1753], ["N", 0.1667, 0.8333, 0.1753], ["N", 0.0, 0.0, 0.1753], ["N", 0.1667, 0.3333, 0.1753], ["N", 0.3333, 0.6667, 0.1753], ["N", 0.3333, 0.1667, 0.1753], ["N", 0.5, 0.5, 0.1753], ["N", 0.6667, 0.8333, 0.1753], ["N", 0.5, 0.0, 0.1753], ["N", 0.6667, 0.3333, 0.1753], ["N", 0.8333, 0.6667, 0.1753], ["N", 0.8333, 0.1667, 0.1753], ["Ga", 0.0, 0.5, 0.216], ["Ga", 0.1667, 0.8333, 0.216], ["Ga", 0.0, 0.0, 0.216], ["Ga", 0.1667, 0.3333, 0.216], ["Ga", 0.3333, 0.6667, 0.216], ["Ga", 0.3333, 0.1667, 0.216], ["Ga", 0.5, 0.5, 0.216], ["Ga", 0.6667, 0.8333, 0.216], ["Ga", 0.5, 0.0, 0.216], ["Ga", 0.6667, 0.3333, 0.216], ["Ga", 0.8333, 0.6667, 0.216], ["Ga", 0.8333, 0.1667, 0.216], ["N", 0.1667, 0.6667, 0.2293], ["N", 0.3333, 1.0, 0.2293], ["N", 0.1667, 0.1667, 0.2293], ["N", 0.3333, 0.5, 0.2293], ["N", 0.5, 0.8333, 0.2293], ["N", 0.5, 0.3333, 0.2293], ["N", 0.6667, 0.6667, 0.2293], ["N", 0.8333, 1.0, 0.2293], ["N", 0.6667, 0.1667, 0.2293], ["N", 0.8333, 0.5, 0.2293], ["N", 0.0, 0.8333, 0.2293], ["N", 1.0, 0.3333, 0.2293], ["H", 0.3333, 1.0, 0.2505], ["H", 0.1667, 0.1667, 0.2505], ["H", 0.3333, 0.5, 0.2505], ["H", 0.5, 0.8333, 0.2505], ["H", 0.6667, 0.6667, 0.2505], ["H", 0.6667, 0.1667, 0.2505], ["H", 0.8333, 0.5, 0.2505], ["H", 0.0, 0.8333, 0.2505], ["H", 1.0, 0.3333, 0.2505], ["Si", 0.6009, 0.0663, 0.8983], ["O", 0.4505, 0.3461, 0.7162], ["Si", 0.6409, 0.0001, 0.9536], ["O", 0.7728, 0.1673, 0.903], ["Si", 0.1347, 0.8747, 0.6908], ["O", 0.0843, 0.2146, 0.9652], ["O", 0.77, 0.7812, 0.8511], ["O", 0.094, 0.5159, 0.6146], ["N", 0.2961, 0.6839, 0.822], ["O", 0.933, 0.5871, 0.6514], ["O", 0.3084, 0.6755, 0.7019], ["Si", 0.55, 0.0268, 0.8323], ["O", 0.7094, 0.9556, 0.7147], ["Si", 0.8642, 0.0442, 0.7021], ["N", 0.8861, 0.0629, 0.8614], ["O", 0.4371, 0.9333, 0.6181], ["O", 0.6556, 0.0681, 0.757], ["O", 0.0417, 0.7165, 0.915], ["Si", 0.0745, 0.003, 0.9092], ["O", 0.911, 0.4447, 0.9623], ["O", 0.0109, 0.9143, 0.9383], ["Si", 0.0284, 0.7495, 0.8822], ["O", 0.1727, 0.7863, 0.8662], ["N", 0.0027, 0.8931, 0.8813], ["Si", 0.6339, 0.704, 0.8707], ["N", 0.8707, 0.3111, 0.8523], ["Si", 0.0102, 0.8844, 0.7975], ["O", 0.4862, 0.0925, 0.9121], ["O", 0.7649, 0.9541, 0.7873], ["O", 0.5615, 0.6895, 0.8048], ["N", 0.0351, 0.8721, 0.6626], ["O", 0.4989, 0.7015, 0.8572], ["O", 0.1744, 0.9961, 0.7134], ["N", 0.392, 0.3997, 0.6568], ["O", 0.872, 0.5337, 0.7575], ["O", 0.6101, 0.4467, 0.7853], ["N", 0.5069, 0.8377, 0.6654], ["O", 0.7024, 0.384, 0.6242], ["O", 0.4739, 0.9497, 0.7141], ["Si", 0.6279, 0.4515, 0.8956], ["O", 0.1279, 0.1529, 0.6614], ["N", 0.3944, 0.5029, 0.7547], ["O", 0.2176, 0.2112, 0.7453], ["O", 0.8291, 0.7514, 0.797], ["Si", 0.8637, 0.3004, 0.9382], ["O", 0.6812, 0.3794, 0.8727], ["N", 0.6665, 0.1479, 0.8106], ["O", 0.8906, 0.2455, 0.7907], ["O", 0.699, 0.0939, 0.6554], ["Si", 0.3421, 0.5185, 0.9459], ["O", 0.918, 0.6016, 0.8677], ["O", 0.4665, 0.4848, 0.9625], ["O", 0.9719, 0.0067, 0.62], ["Si", 0.6854, 0.9407, 0.6566], ["O", 0.2727, 0.8711, 0.6788], ["N", 0.2397, 0.5299, 0.9692], ["N", 0.058, 0.9526, 0.7674], ["O", 0.5516, 0.894, 0.8195], ["Si", 0.7417, 0.091, 0.7857], ["O", 0.7853, 0.3473, 0.6741], ["O", 0.2655, 0.4084, 0.7068], ["Ta", 0.5114, 0.473, 0.6868], ["O", 0.1781, 0.3364, 0.6218], ["Si", 0.2039, 0.5083, 0.6988], ["Si", 0.7002, 0.7848, 0.7863], ["Si", 0.8307, 0.2346, 0.6675], ["Si", 0.3289, 0.3637, 0.7345], ["O", 0.3856, 0.987, 0.8302], ["O", 0.8897, 0.6603, 0.9608], ["O", 0.0126, 0.339, 0.9255], ["Si", 0.5218, 0.6492, 0.7414], ["O", 0.6782, 0.7109, 0.7562], ["N", 0.4943, 0.3338, 0.916], ["Si", 0.4659, 0.8166, 0.631], ["Ta", 0.229, 0.8028, 0.8287], ["O", 0.6797, 0.7847, 0.9009], ["O", 0.9383, 0.2832, 0.6412], ["O", 0.846, 0.7153, 0.6205], ["O", 0.1815, 0.7123, 0.7576], ["O", 0.3034, 0.1804, 0.6205], ["O", 0.4423, 0.6524, 0.9268], ["N", 0.7844, 0.1572, 0.959], ["Si", 0.3898, 0.8347, 0.6901], ["Si", 0.4657, 0.7279, 0.8252], ["O", 0.6594, 0.4169, 0.9653], ["N", 0.8406, 0.9643, 0.6696], ["Si", 0.9161, 0.9355, 0.8547], ["Si", 0.5944, 0.7891, 0.9272], ["Si", 0.5856, 0.942, 0.7346], ["O", 0.1678, 0.8268, 0.9633], ["O", 0.116, 0.7835, 0.618], ["Si", 0.8277, 0.4432, 0.8555], ["O", 0.04, 0.7263, 0.7073], ["N", 0.8278, 0.4535, 0.8192], ["Si", 0.9843, 0.741, 0.6379], ["O", 0.6436, 0.8725, 0.6233], ["O", 0.1613, 0.4808, 0.6663], ["Ta", 0.7864, 0.551, 0.7898], ["O", 0.5835, 0.5428, 0.8767], ["O", 0.0723, 0.7797, 0.8073], ["N", 0.6609, 0.856, 0.9589], ["N", 0.3871, 0.195, 0.9589], ["Si", 0.1017, 0.2637, 0.933], ["O", 0.7388, 0.5596, 0.9192], ["O", 0.379, 0.6642, 0.6182], ["O", 0.2632, 0.3816, 0.9263], ["Si", 0.825, 0.2944, 0.8169], ["Si", 0.8113, 0.1513, 0.8686], ["Si", 0.2594, 0.2637, 0.6419], ["Si", 0.8025, 0.4985, 0.9439], ["Si", 0.0354, 0.7844, 0.9446], ["O", 0.9765, 0.0458, 0.7223], ["Si", 0.3919, 0.1562, 0.9238], ["O", 0.8941, 0.2019, 0.6949], ["O", 0.502, 0.9895, 0.9657], ["O", 0.7836, 0.3713, 0.9228], ["Si", 0.1079, 0.0465, 0.739], ["Ta", 0.0417, 0.6128, 0.736], ["O", 0.0526, 0.1351, 0.9116], ["Si", 0.9956, 0.9983, 0.6527], ["O", 0.6833, 0.5078, 0.6719], ["O", 0.5483, 0.637, 0.7074], ["O", 0.0073, 0.9614, 0.8261], ["O", 0.5073, 0.7886, 0.7482], ["Si", 0.0951, 0.4131, 0.6372], ["O", 0.071, 0.4761, 0.7182], ["O", 0.2426, 0.061, 0.9096], ["N", 0.6185, 0.058, 0.8646], ["Si", 0.7734, 0.4578, 0.6535], ["O", 0.5833, 0.9372, 0.92], ["Si", 0.5011, 0.3639, 0.9508]]}, "structure_after_r2scan": {"lattice_angstrom": [[9.567, 5.524, 0.0], [-9.567, 5.524, 0.0], [0.0, 0.0, 48.104]], "sites_fractional": [["Ga", 0.0097, 0.5086, 0.5828], ["Ga", 0.1642, 0.8323, 0.583], ["Ga", 0.001, 0.0, 0.5836], ["Ga", 0.1645, 0.3304, 0.5821], ["Ga", 0.3298, 0.6642, 0.5821], ["Ga", 0.3293, 0.1666, 0.584], ["Ga", 0.4979, 0.501, 0.58], ["Ga", 0.6661, 0.8381, 0.5844], ["Ga", 0.491, 0.9936, 0.5832], ["Ga", 0.6744, 0.3433, 0.5874], ["Ga", 0.8383, 0.674, 0.5842], ["Ga", 0.8319, 0.1675, 0.5788], ["N", 0.1719, 0.6717, 0.5678], ["N", 0.3302, 0.0025, 0.5701], ["N", 0.1641, 0.1665, 0.5691], ["N", 0.3305, 0.496, 0.5692], ["N", 0.502, 0.8335, 0.5687], ["N", 0.5039, 0.3355, 0.5718], ["N", 0.6656, 0.6697, 0.5715], ["N", 0.8316, 0.0005, 0.5701], ["N", 0.663, 0.1687, 0.5726], ["N", 0.8389, 0.5049, 0.5711], ["N", 0.9999, 0.8373, 0.5687], ["N", 0.9982, 0.3319, 0.5693], ["Ga", 0.1677, 0.668, 0.5286], ["Ga", 0.3319, 0.9996, 0.5297], ["Ga", 0.166, 0.166, 0.5292], ["Ga", 0.3325, 0.4998, 0.5286], ["Ga", 0.5005, 0.8334, 0.5291], ["Ga", 0.5005, 0.3324, 0.5299], ["Ga", 0.6677, 0.6683, 0.5296], ["Ga", 0.8334, 0.9989, 0.5291], ["Ga", 0.6646, 0.167, 0.5299], ["Ga", 0.8344, 0.501, 0.5302], ["Ga", 0.0005, 0.834, 0.5292], ["Ga", 0.0007, 0.3341, 0.5286], ["N", 0.0, 0.5, 0.516], ["N", 0.1667, 0.8333, 0.516], ["N", 0.0, 0.0, 0.516], ["N", 0.1667, 0.3333, 0.516], ["N", 0.3333, 0.6667, 0.516], ["N", 0.3333, 0.1667, 0.516], ["N", 0.5, 0.5, 0.516], ["N", 0.6667, 0.8333, 0.516], ["N", 0.5, 0.0, 0.516], ["N", 0.6667, 0.3333, 0.516], ["N", 0.8333, 0.6667, 0.516], ["N", 0.8333, 0.1667, 0.516], ["Ga", 0.0, 0.5, 0.4753], ["Ga", 0.1667, 0.8333, 0.4753], ["Ga", 0.0, 0.0, 0.4753], ["Ga", 0.1667, 0.3333, 0.4753], ["Ga", 0.3333, 0.6667, 0.4753], ["Ga", 0.3333, 0.1667, 0.4753], ["Ga", 0.5, 0.5, 0.4753], ["Ga", 0.6667, 0.8333, 0.4753], ["Ga", 0.5, 0.0, 0.4753], ["Ga", 0.6667, 0.3333, 0.4753], ["Ga", 0.8333, 0.6667, 0.4753], ["Ga", 0.8333, 0.1667, 0.4753], ["N", 0.1667, 0.6667, 0.462], ["N", 0.3333, 1.0, 0.462], ["N", 0.1667, 0.1667, 0.462], ["N", 0.3333, 0.5, 0.462], ["N", 0.5, 0.8333, 0.462], ["N", 0.5, 0.3333, 0.462], ["N", 0.6667, 0.6667, 0.462], ["N", 0.8333, 1.0, 0.462], ["N", 0.6667, 0.1667, 0.462], ["N", 0.8333, 0.5, 0.462], ["N", 0.0, 0.8333, 0.462], ["N", 1.0, 0.3333, 0.462], ["Ga", 0.1667, 0.6667, 0.4213], ["Ga", 0.3333, 1.0, 0.4213], ["Ga", 0.1667, 0.1667, 0.4213], ["Ga", 0.3333, 0.5, 0.4213], ["Ga", 0.5, 0.8333, 0.4213], ["Ga", 0.5, 0.3333, 0.4213], ["Ga", 0.6667, 0.6667, 0.4213], ["Ga", 0.8333, 1.0, 0.4213], ["Ga", 0.6667, 0.1667, 0.4213], ["Ga", 0.8333, 0.5, 0.4213], ["Ga", 0.0, 0.8333, 0.4213], ["Ga", 1.0, 0.3333, 0.4213], ["N", 0.0, 0.5, 0.408], ["N", 0.1667, 0.8333, 0.408], ["N", 0.0, 0.0, 0.408], ["N", 0.1667, 0.3333, 0.408], ["N", 0.3333, 0.6667, 0.408], ["N", 0.3333, 0.1667, 0.408], ["N", 0.5, 0.5, 0.408], ["N", 0.6667, 0.8333, 0.408], ["N", 0.5, 0.0, 0.408], ["N", 0.6667, 0.3333, 0.408], ["N", 0.8333, 0.6667, 0.408], ["N", 0.8333, 0.1667, 0.408], ["Ga", 0.0, 0.5, 0.3673], ["Ga", 0.1667, 0.8333, 0.3673], ["Ga", 0.0, 0.0, 0.3673], ["Ga", 0.1667, 0.3333, 0.3673], ["Ga", 0.3333, 0.6667, 0.3673], ["Ga", 0.3333, 0.1667, 0.3673], ["Ga", 0.5, 0.5, 0.3673], ["Ga", 0.6667, 0.8333, 0.3673], ["Ga", 0.5, 0.0, 0.3673], ["Ga", 0.6667, 0.3333, 0.3673], ["Ga", 0.8333, 0.6667, 0.3673], ["Ga", 0.8333, 0.1667, 0.3673], ["N", 0.1667, 0.6667, 0.354], ["N", 0.3333, 1.0, 0.354], ["N", 0.1667, 0.1667, 0.354], ["N", 0.3333, 0.5, 0.354], ["N", 0.5, 0.8333, 0.354], ["N", 0.5, 0.3333, 0.354], ["N", 0.6667, 0.6667, 0.354], ["N", 0.8333, 1.0, 0.354], ["N", 0.6667, 0.1667, 0.354], ["N", 0.8333, 0.5, 0.354], ["N", 0.0, 0.8333, 0.354], ["N", 1.0, 0.3333, 0.354], ["H", 0.3333, 1.0, 0.3328], ["H", 0.1667, 0.1667, 0.3328], ["H", 0.3333, 0.5, 0.3328], ["H", 0.5, 0.8333, 0.3328], ["H", 0.6667, 0.6667, 0.3328], ["H", 0.6667, 0.1667, 0.3328], ["H", 0.8333, 0.5, 0.3328], ["H", 0.0, 0.8333, 0.3328], ["H", 1.0, 0.3333, 0.3328], ["Ga", 0.9978, 0.4976, 0.9984], ["Ga", 0.1685, 0.8313, 0.001], ["Ga", 0.0088, 0.0238, 0.9988], ["Ga", 0.1681, 0.3443, 0.9964], ["Ga", 0.3215, 0.6475, 0.9998], ["Ga", 0.336, 0.1618, 0.998], ["Ga", 0.4964, 0.4969, 0.0043], ["Ga", 0.6629, 0.8251, 0.9984], ["Ga", 0.4943, 0.9935, 0.003], ["Ga", 0.6689, 0.3378, 0.0034], ["Ga", 0.8415, 0.6689, 0.0004], ["Ga", 0.8295, 0.1675, 0.9969], ["N", 0.162, 0.6619, 0.0136], ["N", 0.3308, 0.998, 0.0141], ["N", 0.178, 0.1755, 0.0129], ["N", 0.3362, 0.4952, 0.0171], ["N", 0.4948, 0.8218, 0.0133], ["N", 0.4986, 0.33, 0.0142], ["N", 0.671, 0.6646, 0.0119], ["N", 0.8307, 0.9996, 0.0112], ["N", 0.665, 0.1672, 0.0134], ["N", 0.8357, 0.5038, 0.0148], ["N", 0.0022, 0.8445, 0.0113], ["N", 0.9958, 0.3298, 0.0119], ["Ga", 0.1659, 0.6652, 0.0538], ["Ga", 0.3327, 0.0005, 0.0543], ["Ga", 0.1693, 0.1693, 0.0532], ["Ga", 0.3325, 0.499, 0.0556], ["Ga", 0.4986, 0.83, 0.0536], ["Ga", 0.4985, 0.3318, 0.0545], ["Ga", 0.6677, 0.6672, 0.0538], ["Ga", 0.8333, 0.0005, 0.0528], ["Ga", 0.6676, 0.1668, 0.0541], ["Ga", 0.8348, 0.501, 0.0546], ["Ga", 0.0006, 0.836, 0.0532], ["Ga", 1.0, 0.3328, 0.0527], ["N", 0.0, 0.5, 0.0673], ["N", 0.1667, 0.8333, 0.0673], ["N", 0.0, 0.0, 0.0673], ["N", 0.1667, 0.3333, 0.0673], ["N", 0.3333, 0.6667, 0.0673], ["N", 0.3333, 0.1667, 0.0673], ["N", 0.5, 0.5, 0.0673], ["N", 0.6667, 0.8333, 0.0673], ["N", 0.5, 0.0, 0.0673], ["N", 0.6667, 0.3333, 0.0673], ["N", 0.8333, 0.6667, 0.0673], ["N", 0.8333, 0.1667, 0.0673], ["Ga", 0.0, 0.5, 0.108], ["Ga", 0.1667, 0.8333, 0.108], ["Ga", 0.0, 0.0, 0.108], ["Ga", 0.1667, 0.3333, 0.108], ["Ga", 0.3333, 0.6667, 0.108], ["Ga", 0.3333, 0.1667, 0.108], ["Ga", 0.5, 0.5, 0.108], ["Ga", 0.6667, 0.8333, 0.108], ["Ga", 0.5, 0.0, 0.108], ["Ga", 0.6667, 0.3333, 0.108], ["Ga", 0.8333, 0.6667, 0.108], ["Ga", 0.8333, 0.1667, 0.108], ["N", 0.1667, 0.6667, 0.1213], ["N", 0.3333, 1.0, 0.1213], ["N", 0.1667, 0.1667, 0.1213], ["N", 0.3333, 0.5, 0.1213], ["N", 0.5, 0.8333, 0.1213], ["N", 0.5, 0.3333, 0.1213], ["N", 0.6667, 0.6667, 0.1213], ["N", 0.8333, 1.0, 0.1213], ["N", 0.6667, 0.1667, 0.1213], ["N", 0.8333, 0.5, 0.1213], ["N", 0.0, 0.8333, 0.1213], ["N", 1.0, 0.3333, 0.1213], ["Ga", 0.1667, 0.6667, 0.162], ["Ga", 0.3333, 1.0, 0.162], ["Ga", 0.1667, 0.1667, 0.162], ["Ga", 0.3333, 0.5, 0.162], ["Ga", 0.5, 0.8333, 0.162], ["Ga", 0.5, 0.3333, 0.162], ["Ga", 0.6667, 0.6667, 0.162], ["Ga", 0.8333, 1.0, 0.162], ["Ga", 0.6667, 0.1667, 0.162], ["Ga", 0.8333, 0.5, 0.162], ["Ga", 0.0, 0.8333, 0.162], ["Ga", 1.0, 0.3333, 0.162], ["N", 0.0, 0.5, 0.1753], ["N", 0.1667, 0.8333, 0.1753], ["N", 0.0, 0.0, 0.1753], ["N", 0.1667, 0.3333, 0.1753], ["N", 0.3333, 0.6667, 0.1753], ["N", 0.3333, 0.1667, 0.1753], ["N", 0.5, 0.5, 0.1753], ["N", 0.6667, 0.8333, 0.1753], ["N", 0.5, 0.0, 0.1753], ["N", 0.6667, 0.3333, 0.1753], ["N", 0.8333, 0.6667, 0.1753], ["N", 0.8333, 0.1667, 0.1753], ["Ga", 0.0, 0.5, 0.216], ["Ga", 0.1667, 0.8333, 0.216], ["Ga", 0.0, 0.0, 0.216], ["Ga", 0.1667, 0.3333, 0.216], ["Ga", 0.3333, 0.6667, 0.216], ["Ga", 0.3333, 0.1667, 0.216], ["Ga", 0.5, 0.5, 0.216], ["Ga", 0.6667, 0.8333, 0.216], ["Ga", 0.5, 0.0, 0.216], ["Ga", 0.6667, 0.3333, 0.216], ["Ga", 0.8333, 0.6667, 0.216], ["Ga", 0.8333, 0.1667, 0.216], ["N", 0.1667, 0.6667, 0.2293], ["N", 0.3333, 1.0, 0.2293], ["N", 0.1667, 0.1667, 0.2293], ["N", 0.3333, 0.5, 0.2293], ["N", 0.5, 0.8333, 0.2293], ["N", 0.5, 0.3333, 0.2293], ["N", 0.6667, 0.6667, 0.2293], ["N", 0.8333, 1.0, 0.2293], ["N", 0.6667, 0.1667, 0.2293], ["N", 0.8333, 0.5, 0.2293], ["N", 0.0, 0.8333, 0.2293], ["N", 1.0, 0.3333, 0.2293], ["H", 0.3333, 1.0, 0.2505], ["H", 0.1667, 0.1667, 0.2505], ["H", 0.3333, 0.5, 0.2505], ["H", 0.5, 0.8333, 0.2505], ["H", 0.6667, 0.6667, 0.2505], ["H", 0.6667, 0.1667, 0.2505], ["H", 0.8333, 0.5, 0.2505], ["H", 0.0, 0.8333, 0.2505], ["H", 1.0, 0.3333, 0.2505], ["Si", 0.5897, 0.0422, 0.8977], ["O", 0.4476, 0.33, 0.714], ["Si", 0.6256, 0.975, 0.9535], ["O", 0.7662, 0.1433, 0.9028], ["Si", 0.1338, 0.8623, 0.6906], ["O", 0.0656, 0.1807, 0.9665], ["O", 0.7703, 0.7602, 0.8511], ["O", 0.0947, 0.5081, 0.6147], ["N", 0.2949, 0.6667, 0.8215], ["O", 0.9306, 0.5769, 0.6516], ["O", 0.3049, 0.6625, 0.7013], ["Si", 0.5454, 0.0057, 0.8317], ["O", 0.7069, 0.9478, 0.7135], ["Si", 0.8647, 0.0352, 0.7022], ["N", 0.8821, 0.0392, 0.8617], ["O", 0.4369, 0.9283, 0.6183], ["O", 0.6545, 0.0533, 0.7568], ["O", 0.0439, 0.7025, 0.9153], ["Si", 0.0756, 0.9861, 0.9086], ["O", 0.9217, 0.4549, 0.9633], ["O", 0.0154, 0.9033, 0.9383], ["Si", 0.0301, 0.7307, 0.8822], ["O", 0.1724, 0.7652, 0.8657], ["N", 0.0035, 0.8741, 0.8812], ["Si", 0.6327, 0.6829, 0.8702], ["N", 0.8694, 0.2896, 0.8522], ["Si", 0.008, 0.8658, 0.7969], ["O", 0.4872, 0.0808, 0.9127], ["O", 0.7636, 0.9378, 0.7871], ["O", 0.5597, 0.6717, 0.8035], ["N", 0.0344, 0.8622, 0.6626], ["O", 0.4973, 0.6768, 0.8562], ["O", 0.1725, 0.9848, 0.7128], ["N", 0.3934, 0.3965, 0.6539], ["O", 0.8829, 0.5235, 0.758], ["O", 0.6216, 0.4349, 0.7838], ["N", 0.5057, 0.8278, 0.6655], ["O", 0.7033, 0.3733, 0.6244], ["O", 0.4695, 0.9362, 0.7143], ["Si", 0.6343, 0.4345, 0.896], ["O", 0.1272, 0.1443, 0.6615], ["N", 0.398, 0.4882, 0.7537], ["O", 0.2174, 0.1981, 0.7447], ["O", 0.8271, 0.7365, 0.7964], ["Si", 0.8408, 0.2485, 0.9317], ["O", 0.6837, 0.3572, 0.8735], ["N", 0.6655, 0.128, 0.8107], ["O", 0.8894, 0.2285, 0.7903], ["O", 0.6963, 0.0835, 0.6565], ["Si", 0.337, 0.4988, 0.9464], ["O", 0.9171, 0.5809, 0.8685], ["O", 0.4672, 0.4739, 0.9626], ["O", 0.97, 0.9965, 0.6201], ["Si", 0.6843, 0.931, 0.6576], ["O", 0.2718, 0.8601, 0.6782], ["N", 0.2378, 0.5142, 0.97], ["N", 0.0588, 0.9361, 0.767], ["O", 0.5527, 0.8742, 0.8204], ["Si", 0.7413, 0.0747, 0.7853], ["O", 0.7846, 0.3379, 0.6746], ["O", 0.2674, 0.3952, 0.7052], ["Ta", 0.5051, 0.4612, 0.6857], ["O", 0.1718, 0.3247, 0.6216], ["Si", 0.2024, 0.4944, 0.699], ["Si", 0.699, 0.7684, 0.7853], ["Si", 0.8296, 0.225, 0.6677], ["Si", 0.3298, 0.3505, 0.7338], ["O", 0.3814, 0.9653, 0.8293], ["O", 0.8837, 0.6558, 0.9608], ["O", 0.004, 0.312, 0.9266], ["Si", 0.5215, 0.6347, 0.7406], ["O", 0.6805, 0.7008, 0.7547], ["N", 0.4969, 0.322, 0.9164], ["Si", 0.4667, 0.812, 0.6313], ["Ta", 0.2242, 0.7819, 0.8275], ["O", 0.6721, 0.7636, 0.9006], ["O", 0.9313, 0.2728, 0.6402], ["O", 0.842, 0.7051, 0.621], ["O", 0.1916, 0.7096, 0.7576], ["O", 0.2949, 0.1654, 0.6204], ["O", 0.4323, 0.6287, 0.926], ["N", 0.771, 0.1326, 0.958], ["Si", 0.3872, 0.8227, 0.69], ["Si", 0.464, 0.7072, 0.8245], ["O", 0.6604, 0.4052, 0.9657], ["N", 0.8408, 0.9552, 0.6696], ["Si", 0.9155, 0.9142, 0.8545], ["Si", 0.5846, 0.7661, 0.9266], ["Si", 0.5829, 0.9284, 0.7342], ["O", 0.1652, 0.8102, 0.9635], ["O", 0.1092, 0.7691, 0.6175], ["Si", 0.8288, 0.4236, 0.8555], ["O", 0.0426, 0.7137, 0.7071], ["N", 0.8283, 0.4348, 0.8195], ["Si", 0.9807, 0.7304, 0.6383], ["O", 0.6438, 0.8683, 0.6235], ["O", 0.152, 0.4651, 0.6667], ["Ta", 0.7959, 0.5402, 0.79], ["O", 0.5897, 0.5242, 0.8766], ["O", 0.0616, 0.7534, 0.8065], ["N", 0.647, 0.8326, 0.9587], ["N", 0.3868, 0.1851, 0.9593], ["Si", 0.0918, 0.2354, 0.9343], ["O", 0.7469, 0.5414, 0.9193], ["O", 0.38, 0.6604, 0.6179], ["O", 0.2545, 0.354, 0.9292], ["Si", 0.8238, 0.2762, 0.8167], ["Si", 0.8057, 0.127, 0.8668], ["Si", 0.2572, 0.2545, 0.6417], ["Si", 0.8095, 0.4832, 0.9452], ["Si", 0.0331, 0.7693, 0.9447], ["O", 0.9742, 0.0337, 0.7228], ["Si", 0.392, 0.1455, 0.9242], ["O", 0.898, 0.194, 0.6945], ["O", 0.4894, 0.9688, 0.9657], ["O", 0.7803, 0.3491, 0.9245], ["Si", 0.107, 0.0334, 0.739], ["Ta", 0.0512, 0.6057, 0.7365], ["O", 0.0481, 0.1149, 0.9113], ["Si", 0.9953, 0.9891, 0.6529], ["O", 0.6784, 0.4964, 0.6713], ["O", 0.5478, 0.6264, 0.7062], ["O", 0.0073, 0.9412, 0.826], ["O", 0.5064, 0.7745, 0.7474], ["Si", 0.0902, 0.4018, 0.6372], ["O", 0.075, 0.4622, 0.7198], ["O", 0.2447, 0.0495, 0.9092], ["N", 0.6142, 0.0381, 0.8643], ["Si", 0.7711, 0.4473, 0.654], ["O", 0.5705, 0.9135, 0.9194], ["Si", 0.5039, 0.3534, 0.951]]}, "definitions": "The barrier for holes is the channel's valence edge less the insulator's, and that for electrons is the insulator's conduction edge less the channel's. By our own rule, the glass's valence edge passes over one filled level for every 20 anions, which in oxides usually puts it 0.2 to 0.7 eV under the highest, and with nitrogen can put it further. Its conduction edge passes over up to as many empty levels that are spread over fewer than ten atoms.", "run_times": ["r²SCAN and HSE06 on the channel's crystal (4 atoms): 11 s on 16 vCPUs (Intel Xeon).", "melt, quench and vibrations of the glass with PET-MAD, 6 runs (115 atoms): 1,166 to 3,035 s each on 4 vCPUs (AMD EPYC, Intel Xeon).", "r²SCAN relaxation of the glass in the DFT code, 6 runs (115 atoms): 168 to 322 s each on 16 vCPUs (Intel Xeon).", "levels of the glass in the DFT code, once with HSE06 and twice with dielectric-dependent PBE0, 6 runs (115 atoms): 246 to 887 s each on 16 vCPUs (Intel Xeon).", "melt and quench of the insulator on the channel with PET-MAD, 10 runs (299 atoms): 1,295 to 3,279 s each on 16 vCPUs (AMD EPYC).", "r²SCAN relaxation of the stack in the DFT code, 10 runs (389 atoms): 381 to 1,177 s each on 16 vCPUs (Intel Xeon)."]}